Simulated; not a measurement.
{"property": "core-level binding energies and their shifts (XPS)", "surface": "Ru(0001), with a quarter layer of O in hcp hollows (2×2)", "species": "PH3 (phosphine), after a reaction on the surface. It is split into PH2 (bonded to the surface's Ru) and H (bonded to the surface's Ru). Within the adsorbate 1 P–H bond opened.", "structure_from": "r²SCAN+rVV10 in our DFT code relaxed it, after a search with a learned potential. That search was for the whole adsorbate and met this product on the way, so other products may lie lower, and the barrier to it wasn't calculated. In that functional it lies at -2.10 eV from the clean slab and the free adsorbate.", "series": ["Core levels of the products of the adsorption of the hydrides of Si, P, S and Cl on Ru(0001), with a quarter layer of O in hcp hollows (2×2), changing the element", "Core levels of the products of the adsorption of the hydrides of group 15 on Ru(0001), with a quarter layer of O in hcp hollows (2×2), changing the element", "Core levels of the products of the adsorption of the compounds MH3 on Ru(0001), with a quarter layer of O in hcp hollows (2×2), changing the central atom M", "Core levels of the products of the adsorption of PH3 on metals with adsorbed O, changing the metal, with its usual cover of O", "Core levels of the products of the adsorption of PH3 on the metals, nitrides and oxides that meet in selective deposition, changing the surface", "Core levels of the products of the adsorption of PH3 on Ru(0001), changing how the surface is ended"], "slab": "The slab was cut from the bulk crystal, with 4 atomic layers. The lowest 2 are held at the bulk's places. Here its cell has 64 Ru, 4 O, P and 3 H in all, on 1.01 nm², which makes 0.99 of the added species per nm².", "definition": "A binding energy is the energy that takes one electron out of that atom's core shell, with the other electrons relaxed and the nuclei held, as in the main line of an X-ray photoelectron spectrum (XPS). It counts from the Fermi level. For a shift from a gas, the clean face's work function is added. A shift is this line less the other, so that a positive one is a higher binding energy. Its initial-state part is the change in the depth of the shell's Kohn–Sham level without a hole, and its final-state part is the rest, which is negative where the hole is better screened. Satellites, multiplets and vibrations are left out.", "method": "Plane-wave PAW DFT in VASP 6.6.1, in r²SCAN, RPBE and PBEsol, all on that one structure, with a cutoff of 450 eV, real-space projectors, Gaussian smearing of 0.15 eV, a shifted 3×3 mesh, and the Coulomb kernel cut off across the vacuum. The PAW files are Ru, O, P_GW and H. Each energy is the difference of two self-consistent total energies, with and without the hole (ΔSCF). The hole is spherical and has no spin, and the rest of the core is frozen. The runs have no spin. The electron goes to the Fermi level. Our own classical correction, for a charge and its mirror image with the calculated dipole, takes out the repulsion of the hole's periodic images. Charges are Bader's, from critic2, and count the hole's own. They're only a rough guide to a shift, since a hole makes its atom's basin swell, and the border between two atoms of one element moves easily. So a species' gain of Bader electrons overstates what the hole draws from the slab, most of all where its atom is bonded to the surface. A bond here is a distance within about 0.4 Å of the sum of two covalent radii.", "scale": "The calculation gives only differences, so each functional is made to match one measured line of each element, which no shift depends on: P 2p3/2 at 137.04 eV in PH3 gas (our estimate from the 136.87 eV of Perry et al., 1974, on a later calibration); Ru 3d5/2 at 280 eV from the Fermi level in ruthenium (as given by the X-Ray Data Booklet).", "known_errors": "Our lab check was on faces of metals, clean and with atoms or small molecules. r²SCAN missed 19 measured shifts of the substrate's own top atoms by 0.07 eV on average, or 20% of their mean size (RPBE by 0.06 eV and PBEsol by 0.06 eV), and by 0.1 at most, and had the right sign in 15 of the 15 of 0.2 eV or more. It missed 34 binding energies by 0.20 eV on average, or 0.05% (RPBE by 0.26 eV and PBEsol by 0.27 eV), and by 0.7 at most. In a change of those from one species or surface to another it missed by 0.29 eV, or 23% of the changes' mean size. That met our own marks. It had no case like this one, with such a species on this sort of substrate, so these values' errors may be larger. On the molecules by which we chose the PAW files, r²SCAN's shifts differed on average from those of all-electron PySCF, whose whole core relaxes, by 0.25 eV for P (7%; 6 molecules; 0.10 eV in the final-state part alone) and 0.34 eV for Ru (5%; 3 molecules; 0.07 eV in the final-state part alone). In tests on Al, Cu or Ru, a line moved by 0.02 eV on average and 0.07 at most with the holes twice as far apart, at the same coverage (6 holes, in PBEsol); by 0.01 eV on average and 0.02 at most with a finer k-mesh (6 holes, in PBEsol); by 0.04 eV on average and 0.14 at most with a cutoff of 600 eV and exact projectors (6 holes, in r²SCAN). At the top of a tall species the holes' distance moved one by 0.11 eV. No thicker slab of a metal was tested. No shift of a surface species from a free molecule was checked against measurements, and such a one also has the error of the face's vacuum level. The lines are for this coverage, and include the field of the species in the other cells. In three PBEsol tests outside metals, a quarter of the coverage moved a line by 0.14 to 0.37 eV, or 14 to 27% of the species' change to the vacuum level. A line also depends on its structure: bonds 0.02 Å shorter moved one molecule's Hf 4f by 0.22 eV.", "substrate": {"about": "Its own lines are of a hole in a supercell of 96 atoms of the bulk crystal, at the slab's calculated lattice. The scales' crystals have lattices of their own, so even a pure metal's line can differ a little from the one that sets its scale.", "binding_energy_eV": {"Ru 3d5/2": {"r²SCAN": 279.99, "RPBE": 280.0, "PBEsol": 279.99}}, "clean_face's_work_function_eV": {"r²SCAN": 5.21, "RPBE": 5.02, "PBEsol": 5.3}, "work_function_with_the_species_in_r²SCAN_eV": 4.88}, "lines": [{"line": "P 2p3/2", "atom": "P1", "which_is": "P in PH2, bonded to 2 H, and to 3 Ru of the surface", "atoms_like_it_with_itself": 1, "bond_lengths_ang": {"H": [1.41, 1.41], "surface Ru": [2.28, 2.33, 2.77]}, "height_over_the_clean_face's_outermost_heavy_atom_ang": 0.8, "binding_energy_eV": {"r²SCAN": 129.5, "RPBE": 129.56, "PBEsol": 129.57}, "shifts": [{"from": "free PH3's P bonded to 3 H", "eV": {"r²SCAN": -2.33, "RPBE": -2.46, "PBEsol": -2.17}, "initial-state_part_in_r²SCAN_eV": 1.6, "final-state_part_in_r²SCAN_eV": -3.93}], "in_r²SCAN": {"bader_charge_without_and_with_the_hole_e": [0.99, -0.02], "species'_gain_of_bader_electrons_with_the_hole": 1.01, "correction_for_the_hole's_images_already_included_eV": -0.01}}, {"line": "Ru 3d5/2", "atom": "Ru2", "which_is": "surface Ru bonded to H and 9 Ru, and to P of the species", "atoms_like_it_with_itself": 1, "bond_lengths_ang": {"H": [1.78], "Ru": "2.63 to 2.75", "species P": [2.28]}, "height_over_the_clean_face's_outermost_heavy_atom_ang": -1.1, "binding_energy_eV": {"r²SCAN": 279.67, "RPBE": 279.69, "PBEsol": 279.67}, "shifts": [{"from": "the substrate's own line", "eV": {"r²SCAN": -0.32, "RPBE": -0.3, "PBEsol": -0.32}, "initial-state_part_in_r²SCAN_eV": -0.36, "final-state_part_in_r²SCAN_eV": 0.04}], "in_r²SCAN": {"bader_charge_without_and_with_the_hole_e": [0.02, -0.3], "correction_for_the_hole's_images_already_included_eV": 0.0}}, {"line": "Ru 3d5/2", "atom": "Ru3", "which_is": "surface Ru bonded to H, O and 9 Ru", "atoms_like_it_with_itself": 2, "bond_lengths_ang": {"H": [1.88], "O": [2.01], "Ru": "2.55 to 2.85"}, "height_over_the_clean_face's_outermost_heavy_atom_ang": -1.1, "binding_energy_eV": {"r²SCAN": 280.06, "RPBE": 280.04, "PBEsol": 280.03}, "shifts": [{"from": "the substrate's own line", "eV": {"r²SCAN": 0.06, "RPBE": 0.04, "PBEsol": 0.04}, "initial-state_part_in_r²SCAN_eV": 0.12, "final-state_part_in_r²SCAN_eV": -0.06}], "in_r²SCAN": {"bader_charge_without_and_with_the_hole_e": [0.27, -0.05], "correction_for_the_hole's_images_already_included_eV": 0.0}}, {"line": "Ru 3d5/2", "atom": "Ru4", "which_is": "surface Ru bonded to O and 9 Ru, and to P of the species", "atoms_like_it_with_itself": 2, "bond_lengths_ang": {"O": [2.07], "Ru": "2.57 to 2.87", "species P": [2.33]}, "height_over_the_clean_face's_outermost_heavy_atom_ang": -1.0, "binding_energy_eV": {"r²SCAN": 280.06, "RPBE": 280.04, "PBEsol": 280.03}, "shifts": [{"from": "the substrate's own line", "eV": {"r²SCAN": 0.06, "RPBE": 0.05, "PBEsol": 0.04}, "initial-state_part_in_r²SCAN_eV": 0.07, "final-state_part_in_r²SCAN_eV": -0.01}], "in_r²SCAN": {"bader_charge_without_and_with_the_hole_e": [0.18, -0.13], "correction_for_the_hole's_images_already_included_eV": 0.0}}], "agreement_of_the_functionals": {"shifts_whose_sign_they_agree_on": 2, "shifts_whose_sign_they_disagree_on": 0, "other_shifts_within_0.1_eV_of_zero_in_one_or_more": 2, "their_mean_span": "0.09 eV, or 13% of the shifts' mean size"}, "clean_face's_top_atoms'_binding_energies_in_r²SCAN_eV": ["Ru bonded to O and 9 Ru, 1.1 Å deep: 280.10", "Ru bonded to 9 Ru, 1.2 Å deep: 279.49", "Ru bonded to 12 Ru, 3.2 Å deep: 280.20"], "structure": {"about": "In Å, with z along the outward normal. The atoms with lines are numbered, and the rest of the species and the slab's nearest atoms follow.", "cell_ang": [[10.788, 0.0, 0.0], [-5.394, 9.343, 0.0], [0.0, 0.0, 20.0]], "atoms": ["P1 0.00 0.00 0.00", "Ru2 -1.21 -0.37 -1.90", "Ru3 -3.95 -0.31 -1.89", "Ru4 1.49 -0.30 -1.77", "H 0.25 -0.98 0.99", "H -0.24 1.12 0.82", "H -2.49 0.32 -0.88", "O -3.94 -1.98 -0.77", "O 1.54 -2.10 -0.76", "O -1.23 2.82 -0.77", "Ru -5.20 1.92 -1.93", "Ru 2.76 1.93 -1.93", "Ru -5.23 0.41 -4.02", "Ru -2.66 1.96 -1.90", "Ru 0.21 1.98 -1.92", "Ru 0.17 0.40 -4.00", "Ru -2.60 0.42 -4.02", "Ru -1.21 -1.96 -4.01", "Ru -6.62 -0.37 -2.02", "Ru -2.49 -2.75 -1.92", "Ru 2.81 0.41 -4.03", "Ru -3.90 -1.93 -4.06", "Ru 0.06 -2.78 -1.93", "Ru 1.49 -1.92 -4.06", "Ru -5.34 -2.75 -1.93", "Ru 2.92 -2.77 -1.94"]}, "run_times": ["the ground state of a slab in VASP, in PBEsol and then RPBE and then r²SCAN (72 atoms): 988 s on 16 vCPUs (Intel Xeon).", "a core hole of a slab in VASP, in PBEsol and then RPBE and then r²SCAN, 4 runs (72 atoms): 1,048 to 1,565 s each on 16 vCPUs (AMD EPYC, Intel Xeon)."]}